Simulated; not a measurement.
{"formula": "Ti5TaIr6", "space_group": "Immm", "property": "Mössbauer parameters", "of": {"nucleus": "193Ir"}, "method": {"name": "r²SCAN", "program": "dft", "known_error": "These runs use's own PAW data, which differ from the ground state's."}, "notes": ["Spin–orbit coupling is left out, which can move the gradients at and beside Ta and Ir. In our tests it moved some heavy elements' by next to nothing, and Bi's in Bi₂Se₃ by over half."], "values": {"sites": {"Ir1": {"isomer_shift_mm_per_s": 1.14, "quadrupole_splitting_mm_per_s": -1.43, "Vzz_1e21_V_per_m2": -9.26, "asymmetry": 0.14, "Vzz_axis": "along b"}, "Ir2": {"isomer_shift_mm_per_s": 1.24, "quadrupole_splitting_mm_per_s": 1.54, "Vzz_1e21_V_per_m2": 9.56, "asymmetry": 0.54, "Vzz_axis": "at 20° to its shortest bond (to Ti)"}}, "mean_isomer_shift_mm_per_s": 1.2}, "structure": {"cell": {"a": 4.191, "b": 7.008, "c": 12.238}, "sites": [["Ti", "2a", 0, 0, 0], ["Ti", "4i", 0, 0, 0.3533], ["Ti", "4j", 0.5, 0, 0.1843], ["Ta", "2d", 0.5, 0, 0.5], ["Ir", "4h", 0, 0.2835, 0.5], ["Ir", "8l", 0, 0.2293, 0.1676]], "relaxed_in": "r²SCAN", "starting_structure": "a calculated one from the Alexandria database"}, "ground_state": {"method": "r²SCAN", "program": "dft", "energy_above_hull_meV_per_atom": 0, "magnetic_order": "none"}, "notes_on_the_results": {"notes": ["The parameters are for atoms at rest. Velocities are for the γ ray of 73 keV. The splitting has the sign of eQVzz, for the ground level's tabulated quadrupole moment Q of +751 mb (Stone, IAEA, INDC(NDS)-0833, 2021). A site's number counts its element's sites in the structure's order.", "By Löwdin's projections in the DFT code, Ir1's d orbitals hold 7.96 electrons, and dxy + dx²−y² − (dxz + dyz)/2 − dz² is −0.03, with z along the axis of Vzz; Ir2's d orbitals hold 7.99 electrons, and dxy + dx²−y² − (dxz + dyz)/2 − dz² is −0.01, with z along the axis of Vzz. These counts move charge from anions to cations, so they compare only between sites with like neighbours, and to about 0.03 electron. A positive imbalance makes Vzz more positive, but uneven p orbitals, which aren't counted, often outweigh it.", "The isomer shift is against Ir metal, from the density at the nucleus by a straight line that is fitted to the measured shifts of 7 sites. So few sites make the known error itself unsure, and five of them are complex ions, which we calculated in salts of our own choice."]}, "run_times": {"this_property": ["r²SCAN single point with electric field gradients (12 atoms, 1,080 k-points): 3.2 min on 4 vCPUs (Intel Xeon).", "r²SCAN single point with electric field gradients on a coarser k-mesh as a check (12 atoms, 480 k-points): 23 s on 4 vCPUs (Intel Xeon).", "r²SCAN single point (12 atoms, 480 k-points): 28 s on 4 vCPUs (AMD EPYC).", "Together these used 16 vCPU-minutes."]}}